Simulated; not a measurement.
{"property": "binding energies and charge levels of a defect pair", "host": "cubic BN", "formula": "BN", "space_group": "F-43m", "defect": "Be on a site of B next to Mg on a site of B", "symbol": "Be_B–Mg_B", "method": "The defects' values and the gaps are calculated by DFT, and not measured. The main ones are the hybrid HSE06's, with PBE0's and r²SCAN's beside them where those were obtained. The program is the DFT code, a plane-wave PAW code, at 420 eV, with one mean-value k-point in each supercell. In every functional the cell is held at r²SCAN's lattice, and the host's sites and the distances between them are r²SCAN's. At each charge r²SCAN relaxed many starts in the small cell (sites, bonds made or broken, spins and random moves), and the best of those in the main cell. HSE06 then relaxed the best few at the charges that might be stable, with further starts where a carrier might settle on one atom. PBE0, whose gap is wider, relaxed HSE06's lowest states again. Charged cells have Kumagai and Oba's correction (Phys. Rev. B 89, 195205), by our own code, with the static permittivity. Band edges are the perfect crystal's in the same functional, a hybrid's from a coarse mesh plus r²SCAN's change to a fine one, and they aren't shifted to the measured gap. As a check of the size, r²SCAN's lowest structures were relaxed again in the large cell. There is no spin–orbit coupling, dispersion term or vibrational energy. Each run's spin is collinear and fixed. Open shells with no net spin were tried only on dangling bonds in a covalent crystal, or where some moments had turned over by themselves. Holes on separate anions were mostly tried only with parallel spins, so their net spin is undecided.", "known_error": "Against 60 measured levels of pairs, most of them in Si and none a deep one in an oxide, this method's HSE06 missed by 0.09 eV on average and by at most 0.42, so close levels or spins may be in the wrong order, and 14 of the 60 came out metastable or at or beyond a band's edge. Against 18 measured binding energies HSE06 missed by 0.21 eV on average and by at most 0.74, nearly always binding too strongly. Other functionals' values weren't checked against measurements. Levels in wide-gap oxides and nitrides are probably less sure, since they move with the share of exact exchange. The large cell moved about 95% of r²SCAN's levels and bindings by 0.09 eV or less, though it tends to move a layered host's further. Searching 61 defects again, with three times the random moves, found a lower state in HSE06 for 5 of them, by 0.2 to 0.5 eV, and at 7 of 183 stable charges.", "definitions": "The two parts are nearest neighbours of their kinds of site, and an interstitial lies beside its partner or on an atom beside it. A binding energy is the separate parts' energy less the pair's, so it's positive where they attract. At a fixed charge the parts share it in the cheapest way that their counted states allow, which may leave a hole (h⁺) or an electron (e⁻) to the crystal. At a given Fermi level each has its own stable charge, and electrons come and go at that level. A neutral defect is the lowest of its neutral state and its charged ones with their carriers given to the crystal, at the band's edge or self-trapped. Each charge has the lowest sites, shape and spin that were found for it, so a level may join states on unlike sites. Levels are thermodynamic. Stable charges, structures and unlabelled values are HSE06's. A level at or just beyond an edge is of a localised state, and may lie inside the real gap, above all where HSE06's is too narrow. Another functional's values are for the same charges, from its own valence band, and may lie outside its own gap. They're left out where no such state was obtained in it, or its lowest isn't counted. A state isn't counted if a carrier has over 30% of its weight spread on the far half of the atoms, so shallow, hydrogen-like levels are missing, and such a donor or acceptor shows as charged across the gap. Nor is one in which the host breaks down at an extreme charge, by joining its anions with more holes than the parts bring or by further atoms leaving their sites, though most that have a milder charge's shape do count, as do most pairs with v_O at +2. Such states weren't searched in full. A state's energy is its cell's less the perfect cell's, with its electrons exchanged at the valence band's top and no reservoir for its atoms. Its nearest atoms are in Å from its middle. An atom's moment is the spin in its share of the cell, which can be a neighbour's dangling bond's. A small v is a vacancy.", "notes_with_values_in_HSE06_unless_they_name_another_method": ["Some of these results are doubtful; see the notes after them."], "band_gap_eV": {"HSE06": 5.79, "PBE0": 6.56, "r2SCAN": 5.0}, "binding_energies": {"at_fixed_charge": [{"reaction": "Be_B(-1) + Mg_B(+1) → Be_B–Mg_B(0)", "binding_eV": {"HSE06": 0.94, "PBE0": 0.98, "r2SCAN": 0.74, "r2SCAN_in_the_large_cell": 0.73}}, {"reaction": "Be_B(-1) + Mg_B(0) → Be_B–Mg_B(-1)", "binding_eV": {"HSE06": 0.46, "PBE0": 0.48, "r2SCAN": 0.29, "r2SCAN_in_the_large_cell": 0.31}}, {"reaction": "Be_B(-1) + Mg_B(-1) → Be_B–Mg_B(-2)", "binding_eV": {"HSE06": -0.76, "PBE0": -0.76, "r2SCAN": -0.75, "r2SCAN_in_the_large_cell": -0.75}}], "by_fermi_level_in_HSE06": [{"fermi_level": "the valence band's top", "reaction": "Be_B(-1) + Mg_B(+1) → Be_B–Mg_B(0)", "binding_eV": {"HSE06": 0.94}}, {"fermi_level": "mid-gap", "reaction": "Be_B(-1) + Mg_B(-1) → Be_B–Mg_B(-2)", "binding_eV": {"HSE06": -0.76}}, {"fermi_level": "the conduction band's bottom", "reaction": "Be_B(-1) + Mg_B(-1) → Be_B–Mg_B(-2)", "binding_eV": {"HSE06": -0.76}}], "between_neutral_defects_in_HSE06": {"binding_eV": {"HSE06": 1.01}, "with_their_carriers_in_the_crystal": ["Be_B(-1)"]}, "further_apart_in_r2SCAN": {"charge": -2, "about": "Some pairings beyond nearest neighbours, on the nearest pair's kinds of site, each relaxed once at its spin, with no search. A negative energy means that it's bound more strongly.", "pairings": [{"sites_apart_Å": 3.61, "energy_above_the_nearest_pair_eV": {"r2SCAN": -0.22}}]}}, "stable_charges_in_HSE06": [0, -1, -2], "charge_transition_levels": [{"transition": "(0/-1)", "above_valence_band_eV": {"HSE06": 0.55, "PBE0": 0.89, "r2SCAN": 0.37, "r2SCAN_in_the_large_cell": 0.34}, "below_conduction_band_in_HSE06_eV": 5.24}, {"transition": "(-1/-2)", "above_valence_band_eV": {"HSE06": 1.84, "PBE0": 2.2, "r2SCAN": 1.41, "r2SCAN_in_the_large_cell": 1.41}, "below_conduction_band_in_HSE06_eV": 3.96}], "parts_alone": {"Be_B": {"stable_charges_in_HSE06": [-1], "charge_transition_levels": []}, "Mg_B": {"stable_charges_in_HSE06": [1, 0, -1], "charge_transition_levels": [{"transition": "(+1/0)", "above_valence_band_eV": {"HSE06": 0.07, "PBE0": 0.39, "r2SCAN": -0.09, "r2SCAN_in_the_large_cell": -0.07}, "below_conduction_band_in_HSE06_eV": 5.72}, {"transition": "(0/-1)", "above_valence_band_eV": {"HSE06": 0.62, "PBE0": 0.96, "r2SCAN": 0.38, "r2SCAN_in_the_large_cell": 0.35}, "below_conduction_band_in_HSE06_eV": 5.18}]}}, "states": [{"method": "HSE06", "charge": 1, "stable_for_fermi_levels_eV": null, "net_spin_μB": 3, "structure": "One Mg lies on a 4-fold site of B, with 4 N at 1.84 to 1.90 Å. One Be lies on a 4-fold site of B, with 4 N at 1.64 to 1.65 Å. Those two atoms are 2.50 Å apart. Its largest moments, in μB, are 0.53 on N, 0.38 on N, 0.38 on N, 0.32 on N and 0.13 on N.", "energy_eV": {"HSE06": -1695.13}, "of_which_Kumagai_Oba_correction_eV": 0.256}, {"method": "HSE06", "charge": 0, "stable_for_fermi_levels_eV": [0.0, 0.55], "net_spin_μB": 2, "structure": "One Mg lies on a 4-fold site of B, with 4 N at 1.83 to 1.87 Å. One Be lies on a 4-fold site of B, with 4 N at 1.64 to 1.66 Å. Those two atoms are 2.52 Å apart. Its largest moments, in μB, are 0.55 on N, 0.41 on N, 0.12 on N and 0.11 on N.", "energy_eV": {"HSE06": -1695.196}, "of_which_Kumagai_Oba_correction_eV": 0, "nearest_atoms": ["Mg -0.02 -0.88 0.90", "Be 0.02 0.88 -0.90", "N 0.94 -0.12 -1.81", "N -1.20 0.11 -0.11", "N 0.94 1.80 0.11", "N -1.01 1.81 -1.82", "N 1.04 -2.00 -0.10", "N -1.06 -1.97 1.98", "N 1.07 0.12 2.03"], "next_state_found": {"method": "HSE06", "higher_by_eV": {"HSE06": 0.16}, "net_spin_μB": 2, "structure": "One Be lies on a 4-fold site of B, with 4 N at 1.64 to 1.67 Å. One Mg lies on a 4-fold site of B, with 4 N at 1.82 to 1.91 Å. Those two atoms are 2.52 Å apart. Its largest moments, in μB, are 0.52 on N, 0.46 on N, 0.13 on N and 0.10 on N."}}, {"method": "HSE06", "charge": -1, "stable_for_fermi_levels_eV": [0.55, 1.84], "net_spin_μB": 1, "structure": "One Be lies on a 4-fold site of B, with 4 N at 1.64 to 1.66 Å. One Mg lies on a 4-fold site of B, with 4 N at 1.82 to 1.85 Å. Those two atoms are 2.52 Å apart. Its largest moments, in μB, are 0.56 on N and 0.12 on N.", "energy_eV": {"HSE06": -1694.643}, "of_which_Kumagai_Oba_correction_eV": 0.192, "nearest_atoms": ["Be 0.89 0.89 -0.02", "Mg -0.89 -0.89 0.02", "N 1.81 -0.11 -0.94", "N -0.11 1.81 -0.94", "N 0.12 0.12 1.20", "N 1.82 1.82 1.00", "N -2.00 0.11 -1.03", "N 0.11 -2.00 -1.03", "N -1.97 -1.97 1.07"]}, {"method": "HSE06", "charge": -2, "stable_for_fermi_levels_eV": [1.84, 5.79], "net_spin_μB": 0, "structure": "One Be lies on a 4-fold site of B, with 4 N at 1.60 to 1.67 Å. One Mg lies on a 4-fold site of B, with 4 N at 1.80 to 1.84 Å. Those two atoms are 2.55 Å apart.", "energy_eV": {"HSE06": -1692.804}, "of_which_Kumagai_Oba_correction_eV": 0.896, "nearest_atoms": ["Be -0.90 -0.90 0.02", "Mg 0.90 0.90 -0.02", "N -0.08 -0.08 1.12", "N -1.86 -1.86 0.96", "N -1.83 0.08 -0.97", "N 0.08 -1.83 -0.97", "N 1.98 -0.13 -1.07", "N -0.13 1.98 -1.07", "N 1.97 1.97 1.04"]}], "search": {"charges_tried": [-4, -3, -2, -1, 0, 1, 2], "r2SCAN_relaxations_in_the_small_cell": 274, "r2SCAN_relaxations_in_the_main_cell": 22, "HSE06_relaxations": 16}, "host_crystal": {"lattice": "relaxed in r²SCAN", "primitive_cell_Å": ["1.8048 -1.8048 0.0000", "-1.8048 0.0000 -1.8048", "1.8048 1.8048 0.0000"], "atoms_Å": ["B 0.0000 0.0000 0.0000", "N 0.9024 -0.9024 -0.9024"], "static_permittivity_in_r2SCAN_xx_yy_zz": [6.9, 6.9, 6.9], "supercells": {"small": {"atoms": 96, "nearest_image_Å": 8.8}, "main": {"atoms": 216, "nearest_image_Å": 10.8, "matrix": [[-3, 0, 3], [-3, 0, -3], [-3, -6, -3]], "k_point": [0.23, -0.23, -0.25]}, "large": {"atoms": 512, "nearest_image_Å": 14.4}}}, "notes_on_the_results": {"notes_with_values_in_HSE06_unless_they_name_another_method": ["Be_B(+1) has a state whose carrier is too diffuse for this cell (37% of it is on the far half of the atoms), which isn't counted. As the cell gives it, it would be stable by up to 0.19 eV, so a level near that band may be missing.", "Be_B(0) has a state whose carrier is too diffuse for this cell (32% of it is on the far half of the atoms), which isn't counted. As the cell gives it, it would be stable by up to 0.30 eV, so a level near that band may be missing."]}, "run_times": ["search of many r²SCAN relaxations, four at a time, in the small cell, 11 runs (96 atoms): 217 to 609 s each on 16 vCPUs (AMD EPYC).", "r²SCAN relaxation, in the main cell, 24 runs: 24 to 180 s each on 8 vCPUs (AMD EPYC).", "HSE06 band edges, in the primitive cell (2 atoms): 5 s on 32 vCPUs (AMD EPYC).", "r²SCAN band edges, in the primitive cell, 2 runs (2 atoms): 6 to 28 s each on 32 vCPUs (AMD EPYC).", "HSE06 relaxation, in the main cell, 17 runs: 4 to 13 s each on one H100.", "r²SCAN relaxation, in the large cell, 5 runs: 4 to 9 s each on one H100.", "PBE0 relaxation, in the main cell, 5 runs: 4 to 13 s each on one H100.", "PBE0 band edges, in the primitive cell (2 atoms): 5 s on 32 vCPUs (AMD EPYC)."]}